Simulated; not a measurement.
{"fragment": "cyclo[CH(SiI2)CHCHCHCH]", "formula": "SiC5H5I2", "face": "NiSi₂(111)", "about": "Part of a network of reactions for the thermal atomic layer deposition of NiSi2 on itself. The slab was cut from the crystal at rev-vdW-DF2's lattice (a = 5.437 Å), and is 10.9 Å thick, with its lowest 50% of atoms held and Si outermost. In rev-vdW-DF2 it had the lowest surface energy of 18 endings of 9 low-index faces that aren't polar, each in its smallest cell, at chemical potentials midway between those of the film's equilibria with its two neighbouring solids. In rev-vdW-DF2's tests of this slab with Cl, CO and an adatom, a finer k-mesh than the energies' moved an energy of adsorption by up to 0.02 eV (2.5%), a wider cell (where the site was the same) by 0.009 eV (1.1%), and more held layers by 0.01 eV (1.2%), where the percentages are of those energies' mean size.", "method": "Plane-wave PAW DFT. rev-vdW-DF2 made the structures and vibrations, from starts that learned potentials proposed, and r²SCAN+rVV10, optB88-vdW and RPBE are single points on those structures. optB88-vdW is close kin to rev-vdW-DF2, so their agreement shows little, and RPBE has no dispersion, so it binds large fragments too weakly. A star marks what is adsorbed. Each fragment is alone in its cell on a clean face, where a film that grows is crowded and rough. Energies are electronic, with no zero-point energy unless they say so. The slab is Ni36Si72, with its lowest 54 atoms held, in a cell of 1.15 nm² by 27.5 Å, with a dipole correction. Its k-mesh is 2×2 shifted for structures and 3×3 shifted for energies, which are extrapolated from a Gaussian smearing of 0.2 eV. Each energy had a search for lower electronic states. rev-vdW-DF2's also tested for a magnet, and the other methods have spin only where it found one. Free molecules and solids were relaxed in rev-vdW-DF2 too, in cells and meshes of their own, and each method has one cutoff for them and the slab. Atoms count as bonded within 1.22 times the sum of their covalent radii plus 0.1 Å, and hollows of different stacking aren't told apart. Wavenumbers are with the slab held still, so by the reduced mass the stretch of a bond to one of its atoms is too low, by up to about half where that atom is much the lighter.", "search": "The learned potential PET-MAD relaxed 64 starts, which were made by docking it at random sites. It then tried 32 changes to the lowest. Another learned potential relaxed 96 more starts. DFT relaxed 2 of the proposed structures.", "known_errors": ["Against 9 binding energies of H, O and small molecules on Ru, Rh and Ir, derived from measurements, the mean absolute error was 0.33 eV (29% of the mean size) in rev-vdW-DF2, 0.49 (43%) in r²SCAN+rVV10, 0.33 (29%) in optB88-vdW and 0.29 (25%) in RPBE. In rev-vdW-DF2, all of them were too strong. RPBE's error is mostly that of NH₃ and two alkanes, which it binds too weakly or not at all. In rev-vdW-DF2, 7 differences between them of over 0.2 eV (0.61 on average) were 25% off, and 100% had the right sign. So rev-vdW-DF2 missed our pass mark (0.2 eV and 25%, with differences under 50% off and 85% right in sign). Trends between faces are barely tested. No measured case had a halogen, a precursor or a large ligand, or was on Mo or a compound.", "A random 75 early fragments were searched again, about three times as hard and from another seed. In rev-vdW-DF2 that found a state over 0.1 eV lower (3% of a mean formation energy) in 6 of them, by at most 0.8 eV. The larger ones among them had had about 50 to 65 starts on PET-MAD, where later ones have 112."], "first_starts_that_became_something_else_on_PET-MAD": {"cyclo[CH(SiI)CHCHCHCH]* + I*": 7, "(Cp)* + SiI2*": 1, "[I][Si]1([I])[CH]2[CH][CH][CH][CH]21*": 1}, "formation_energy_eV": {"reaction": "2 HI(g) + SiH4(g) + 5 CH4(g) → cyclo[CH(SiI2)CHCHCHCH]* + 10.5 H2(g)", "rev-vdW-DF2": 2.52, "r²SCAN+rVV10": 3.02, "optB88-vdW": 2.37, "RPBE": 5.03, "range": "2.66 eV, 82% of their mean size (0.65 eV without RPBE)", "signs": "agree"}, "in_rev-vdW-DF2": {"bonded": "Si to 1 Si; C to 1 Si (×2)", "bonds_to_the_slab_Å": {"Si2–Si(s)": [2.3], "C6–Si(s)": [2.01], "C12–Si(s)": [2.01]}, "own_bonds_Å": {"I1–Si2": 2.5, "Si2–I3": 2.5, "Si2–C4": 1.9, "C4–C6": 1.56, "C6–C8": 1.5, "C8–C10": 1.36, "C4–C12": 1.56, "C10–C12": 1.5}, "bader_charge_e": -1.18, "bader_charges_e": {"I1": -0.48, "Si2": 1.39, "I3": -0.48, "C4": -0.65, "C6": -0.52, "C8": -0.05, "C10": -0.05, "C12": -0.52}, "work_function_eV": {"clean": 4.74, "with_it": 4.62}, "largest_move_of_a_slab_atom_Å": 0.19, "poses_and_their_eV_above_it_on_the_structures_mesh": [["Si to 1 Si; C to 1 Si (×2)", 0.0], ["Si to 1 Si; C to 1 Si (×2)", 0.1]], "structure_Å": "I1 0.00 0.00 3.34; Si2 2.00 0.88 2.12; I3 4.00 -0.01 3.33; C4 2.01 2.75 2.41; H5 2.01 2.75 3.52; C6 0.78 3.64 2.05; H7 -0.12 3.37 2.63; C8 1.33 4.99 2.39; H9 0.70 5.86 2.56; C10 2.69 4.99 2.38; H11 3.32 5.86 2.55; C12 3.24 3.64 2.04; H13 4.14 3.36 2.61; Si(s) 2.00 0.24 -0.10; Si(s) 0.20 3.58 0.13; Si(s) 3.81 3.58 0.12"}, "run_times": ["a search for a fragment's poses with the learned potential PET-MAD (121 atoms): 461 s on 16 vCPUs (AMD EPYC).", "relaxations with a learned potential, and not DFT (121 atoms): 19 s on one shared H100.", "rev-vdW-DF2 relaxation of a slab, 3 runs (108 to 121 atoms): 33 to 192 s each on 16 vCPUs (AMD EPYC, Intel Xeon).", "rev-vdW-DF2 single point on a slab, with a search for lower electronic states, 3 runs (108 to 121 atoms): 26 to 350 s each on 16 vCPUs (AMD EPYC).", "r²SCAN+rVV10 single point on a slab, with a search for lower electronic states, 2 runs (108 to 121 atoms): 128 to 217 s each on 16 vCPUs (AMD EPYC).", "optB88-vdW single point on a slab, with a search for lower electronic states, 2 runs (108 to 121 atoms): 47 to 70 s each on 16 vCPUs (AMD EPYC).", "RPBE single point on a slab, with a search for lower electronic states, 2 runs (108 to 121 atoms): 45 to 85 s each on 16 vCPUs (AMD EPYC, Intel Xeon).", "rev-vdW-DF2 force constants of an adsorbate by finite differences in the DFT code, 3 runs (121 atoms): 393 to 1,539 s each on 16 vCPUs (AMD EPYC, Intel Xeon)."]}